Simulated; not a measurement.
{"formula": "ScRuSn2", "space_group": "I4/mmm", "property": "relaxed structure and formation energy", "method": {"name": "r²SCAN", "program": "dft", "known_error": "On alloys and other crystals with few anions or none in our tests, it missed measured formation enthalpies by 0.05 eV per atom and volumes by 1.5% on average. Its competing phases and elements may have used any of our builds. Put on one zero, their energies agreed within 0.13 meV per atom in nine of ten, but about one magnetic run in fifty ended in another state."}, "notes": ["A learned potential took the relaxation's first steps, and DFT finished it. No distortion of lower symmetry was looked for, except any that an order of spins or orbitals brings, so the crystal may be unstable against one.", "The values with spin–orbit coupling rest on a further run, with no atom moved. All the others leave it out.", "The hull is built from a list of measured and predicted phases of these elements, in the same method. Most of those were relaxed by a learned potential and then loosely by DFT, which in a few left the potential's cell as it was.", "In our tests the cohesive energies of 22 transition metals missed by 0.4 eV per atom on average, and a compound carries its elements' errors in proportion.", "The states at the Fermi level are averaged over about 0.1 eV.", "A label such as Sn1 counts that element's sites, in the structure's order.", "The formation energy is relative to hcp Sc (ferromagnetic in r²SCAN, unlike the real metal; the moments lower that metal by about 40 meV per Sc atom), hcp Ru and grey Sn.", "Our list of phases has no other structure of this formula, so none was compared.", "r²SCAN puts grey tin, the reference for Sn, about 0.1 eV per atom too far below white tin, the metal (against the real difference in Mehl et al., arXiv:2010.07168). So a metal's formation energy can be about 0.1 eV too high for each Sn atom, as our fit to measured intermetallics also finds, with a wide scatter. That changes its energy above the hull only where elemental Sn is a competing phase."], "structure": {"cell": {"a": 4.419, "c": 16.786}, "sites": [["Sc", "4e", 0, 0, 0.144], ["Ru", "4d", 0, 0.5, 0.25], ["Sn", "4c", 0, 0.5, 0], ["Sn", "4e", 0, 0, 0.3409]], "relaxed_in": "r²SCAN", "before_relaxation": {"source": "a calculated one from the Alexandria database", "space_group": "I4/mmm", "cell": {"a": 4.464, "c": 16.565}, "sites": [["Sc", "4e", 0, 0, 0.1429], ["Ru", "4d", 0, 0.5, 0.25], ["Sn", "4c", 0, 0.5, 0], ["Sn", "4e", 0, 0, 0.3435]]}}, "values": {"formation_energy_eV_per_atom": -0.414, "energy_above_hull_meV_per_atom": 79, "cohesive_energy_eV_per_atom": 4.63, "band_gap_eV": 0.0, "states_at_fermi_level_per_eV_per_atom": 0.39, "unenhanced_sommerfeld_coefficient_mJ_per_K2_per_mol_of_atoms": 0.91, "density_g_per_cm3": 7.77, "volume_Å3_per_atom": 20.48, "magnetic_order": "none", "formation_energy_with_spin_orbit_eV_per_atom": -0.411, "band_gap_with_spin_orbit_eV": 0.0, "states_at_fermi_level_with_spin_orbit_per_eV_per_atom": 0.39, "dimensions_of_bonding": 3, "is_polar": false, "nearest_neighbours_Å": {"Ru–Sn": 2.69, "Sc–Ru": 2.84, "Sn–Sn": 3.12}, "neighbours": {"Sc": "4 Ru at 2.84 Å and 9 Sn (4 at 3.13, 4 at 3.27 and 1 at 3.31 Å)", "Ru": "4 Sn at 2.69 Å, 4 Sc at 2.84 Å and 4 Ru at 3.12 Å [distorted cuboctahedron]", "Sn1": "8 Sn (4 at 3.12 and 4 at 3.47 Å) and 4 Sc at 3.27 Å [cuboctahedron]", "Sn2": "4 Ru at 2.69 Å, 5 Sc (4 at 3.13 and 1 at 3.31 Å) and 4 Sn at 3.47 Å"}, "lowest_mixture_of_other_formulas": [{"formula": "ScRuSn", "space_group": "I4/mmm", "share_of_atoms": 0.525, "formation_energy_eV_per_atom": -0.657, "structure_is_from": "OQMD"}, {"formula": "Ru3Sn7", "space_group": "Im-3m", "share_of_atoms": 0.25, "formation_energy_eV_per_atom": -0.166, "structure_is_from": "the Materials Project"}, {"formula": "ScSn2", "space_group": "I4_1/amd", "share_of_atoms": 0.225, "formation_energy_eV_per_atom": -0.473, "structure_is_from": "the Materials Project"}], "energy_above_that_mixture_meV_per_atom": 79}, "notes_on_the_results": {"notes": ["No lower state came from starting with parallel or opposed spins."]}, "run_times": {"relaxation_and_ground_state": ["The learned potential PET-MAD, first guess at the structure, which DFT may not use (8 atoms): 17 s on 4 vCPUs (Intel Xeon).", "r²SCAN single point, 11 runs: from 10 s (8 atoms, 243 k-points, light settings) to 38 s (16 atoms, 128 k-points, spin-polarised, light settings) on 4 vCPUs (Intel Xeon), summing to 3.3 min.", "r²SCAN single point, 2 runs (16 atoms, spin-polarised, light settings): 22 s (128 k-points) and 36 s (144 k-points) on 16 vCPUs (Intel Xeon).", "r²SCAN relaxation (8 atoms, 243 k-points, 8 steps): 25 s on 4 vCPUs (Intel Xeon).", "r²SCAN relaxation (8 atoms, 512 k-points, 7 steps): 13 s on 16 vCPUs (Intel Xeon).", "r²SCAN single point with band energies (8 atoms, 400 k-points, bands at 157 k-points): 8 s on 16 vCPUs (Intel Xeon).", "r²SCAN single point with density of states (8 atoms, 147 k-points, 1,176-point k-mesh for the density of states): 16 s on 4 vCPUs (Intel Xeon).", "r²SCAN+SOC single point with density of states (8 atoms, 147 k-points, 1,176-point k-mesh for the density of states): 23 s on 16 vCPUs (Intel Xeon).", "Together these used 44 vCPU-minutes."]}}